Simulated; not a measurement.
{"formula": "HfZrFeRh", "space_group": "F-43m", "property": "magnetocrystalline anisotropy and orbital moments", "method": {"name": "r²SCAN with spin–orbit coupling, by second variation with a local stand-in for r²SCAN's exchange–correlation kernel in the spins' response", "program": "dft", "known_error": "We haven't tested its orbital moments against measurements."}, "notes": ["Orbital moments are means over a site's atoms, within atomic spheres, in second variation, and positive where parallel to the atom's spin.", "The finest k-mesh has 512 points, with 50 empty bands and a smearing of 0.1 eV.", "The remaining notes are on the crystal's structure and ground state.", "r²SCAN puts the magnetic metals Cr, Fe and Co too low in energy beside many of their compounds, so one that has been made can seem unstable, most of all where that element is among its competing phases.", "r²SCAN can give a metal moments that are too large, or that the real one lacks, and can choose the wrong order."], "caution": "The crystal's structure or ground state is in some doubt; see the notes after the results.", "structure": {"cell": {"a": 6.464}, "sites": [["Hf", "4a", 0, 0, 0], ["Zr", "4b", 0.5, 0.5, 0.5], ["Fe", "4c", 0.25, 0.25, 0.25], ["Rh", "4d", 0.75, 0.75, 0.75]], "relaxed_in": "r²SCAN", "starting_structure": "a calculated one from the Alexandria database"}, "values": {"anisotropy_constant_MJ_per_m3": null, "spin_magnetisation_T": 0.18, "orbital_moments_μB": {"spins along a": {"Hf": -0.016, "Zr": -0.015, "Fe": 0.022, "Rh": 0.025}}}, "ground_state": {"method": "r²SCAN", "program": "dft", "energy_above_hull_meV_per_atom": 79, "magnetic_order": "ferromagnetic", "kind_of_order_is_decided_in_this_method": false}, "notes_on_the_results": {"notes": ["Spin–orbit coupling is added to the collinear state by second variation. In r²SCAN the spin moments within atomic spheres are Hf −0.24, Zr −0.26, Fe 1.76, Rh 0.29 μB.", "The crystal and its order are cubic, so to second order in the coupling no direction is favoured. The fourth-order constant that is left isn't calculated. In a metal it is usually some hundredths of a MJ/m³, but can be much more where an atom has a large orbital moment.", "The remaining notes are on the crystal's structure and ground state.", "The magnetic order is undecided, since the lowest states are too close to rank with confidence."]}, "run_times": {"this_property": ["r²SCAN single point with force-theorem magnetic anisotropy (4 atoms, 8×8×8 k-mesh, spin-polarised): 78 s on 4 vCPUs (Intel Xeon)."]}}